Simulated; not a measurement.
{"series": "Al0.67Sc0.33N with 3 X on cation sites and 1 cation vacancy, in a cell of 48 formula units, stress-free", "what_changes": "the element X", "about": "These values are gathered from the members' own records, and the series may have further members that aren't given here. A pair of members is compared in the methods that have both. The methods disagree on it if two put it in opposite orders, each by more than any stated margin, and it's otherwise too close to tell if one is within that margin. Signs are counted likewise. A percentage is null where the mean size is within the margin. Agreement between methods doesn't show that they're right.", "quantities": [{"quantity": "the rock salt phase's energy over the wurtzite phase's, in meV per formula unit", "methods_and_checks": ["DFT, from structures that the learned potential PET-MAD proposed. Each semilocal functional has its own relaxations, and any other method is a single point on those of r²SCAN+rVV10. Rock salt's cations are always quasi-random. The nearest checks against measurements follow, for r²SCAN+rVV10. The dopant's share past which rock salt is lower than wurtzite, against where it first appears in films: 33% off on 4 values (mark 25%). This missed our marks. It's 49% against 35 to 40% in AlScN, 37% against 58% in ZnMgO, and 19% against 30% in AlCrN."], "members": [{"member": "Hf", "r²SCAN+rVV10": 51.9, "r²SCAN": 97.1, "PBEsol": -13.1, "LDA": -35.5, "HSE06": 64.6}, {"member": "Ti", "r²SCAN+rVV10": 42.8, "r²SCAN": 86.6, "PBEsol": -20.9, "LDA": -44.0, "HSE06": 56.4}, {"member": "Si", "r²SCAN+rVV10": 132.1, "r²SCAN": 177.5, "PBEsol": 52.7, "LDA": 28.8, "HSE06": 140.9}, {"member": "Ge", "r²SCAN+rVV10": 119.0, "r²SCAN": 165.0, "PBEsol": 47.8, "LDA": 24.6, "HSE06": 133.7}], "agreement": {"margin": 2.0, "all methods": {"on_each_member's_sign": {"agree": 2, "disagree": 2}, "on_each_pair's_order": {"agree": 6, "disagree": 0}}, "r²SCAN against r²SCAN+rVV10": {"on_each_member's_sign": {"agree": 4, "disagree": 0}, "on_each_pair's_order": {"agree": 6, "disagree": 0}, "mean_difference": 45.1, "mean_absolute_difference_as_percent_of_the_mean_size": 52.2, "mean_absolute_difference_in_changes_between_members_as_percent_of_their_mean_size": 2.0}, "PBEsol against r²SCAN+rVV10": {"on_each_member's_sign": {"agree": 2, "disagree": 2}, "on_each_pair's_order": {"agree": 6, "disagree": 0}, "mean_difference": -69.8, "mean_absolute_difference_as_percent_of_the_mean_size": 80.8, "mean_absolute_difference_in_changes_between_members_as_percent_of_their_mean_size": 15.9}, "LDA against r²SCAN+rVV10": {"on_each_member's_sign": {"agree": 2, "disagree": 2}, "on_each_pair's_order": {"agree": 6, "disagree": 0}, "mean_difference": -93.0, "mean_absolute_difference_as_percent_of_the_mean_size": 107.5, "mean_absolute_difference_in_changes_between_members_as_percent_of_their_mean_size": 16.9}, "HSE06 against r²SCAN+rVV10": {"on_each_member's_sign": {"agree": 4, "disagree": 0}, "on_each_pair's_order": {"agree": 6, "disagree": 0}, "mean_difference": 12.4, "mean_absolute_difference_as_percent_of_the_mean_size": 14.4, "mean_absolute_difference_in_changes_between_members_as_percent_of_their_mean_size": 5.6}}}, {"quantity": "the wurtzite phase's gap, in eV", "methods_and_checks": ["DFT, from structures that the learned potential PET-MAD proposed. Each semilocal functional has its own relaxations, and any other method is a single point on those of r²SCAN+rVV10. The gap counts a defect's level. The nearest checks against measurements follow. The HSE06 gap, against AlScN, AlBN, AlYN and ZnMgO films: 12% off on 13 values (mark 10%); the changes are 39% off; 7 of 8 go the right way. This missed our marks."], "members": [{"member": "Hf", "r²SCAN+rVV10": 2.9, "r²SCAN": 2.92, "PBEsol": 2.53, "LDA": 2.51, "HSE06": 3.68}, {"member": "Ti", "r²SCAN+rVV10": 2.65, "r²SCAN": 2.66, "PBEsol": 2.23, "LDA": 2.15, "HSE06": 3.53}, {"member": "Si", "r²SCAN+rVV10": 2.87, "r²SCAN": 2.9, "PBEsol": 2.47, "LDA": 2.43, "HSE06": 3.7}, {"member": "Ge", "r²SCAN+rVV10": 2.95, "r²SCAN": 2.96, "PBEsol": 2.5, "LDA": 2.53, "HSE06": 3.79}], "agreement": {"margin": 0.03, "all methods": {"on_each_member's_sign": {"agree": 4, "disagree": 0}, "on_each_pair's_order": {"agree": 3, "disagree": 0, "too_close_to_tell": 3}}, "r²SCAN against r²SCAN+rVV10": {"on_each_member's_sign": {"agree": 4, "disagree": 0}, "on_each_pair's_order": {"agree": 5, "disagree": 0, "too_close_to_tell": 1}, "mean_difference": 0.0175, "mean_absolute_difference_as_percent_of_the_mean_size": 0.6, "mean_absolute_difference_in_changes_between_members_as_percent_of_their_mean_size": 7.5}, "PBEsol against r²SCAN+rVV10": {"on_each_member's_sign": {"agree": 4, "disagree": 0}, "on_each_pair's_order": {"agree": 3, "disagree": 0, "too_close_to_tell": 3}, "mean_difference": -0.41, "mean_absolute_difference_as_percent_of_the_mean_size": 14.4, "mean_absolute_difference_in_changes_between_members_as_percent_of_their_mean_size": 28.0}, "LDA against r²SCAN+rVV10": {"on_each_member's_sign": {"agree": 4, "disagree": 0}, "on_each_pair's_order": {"agree": 4, "disagree": 0, "too_close_to_tell": 2}, "mean_difference": -0.438, "mean_absolute_difference_as_percent_of_the_mean_size": 15.4, "mean_absolute_difference_in_changes_between_members_as_percent_of_their_mean_size": 37.6}, "HSE06 against r²SCAN+rVV10": {"on_each_member's_sign": {"agree": 4, "disagree": 0}, "on_each_pair's_order": {"agree": 5, "disagree": 0, "too_close_to_tell": 1}, "mean_difference": 0.833, "mean_absolute_difference_as_percent_of_the_mean_size": 29.3, "mean_absolute_difference_in_changes_between_members_as_percent_of_their_mean_size": 33.3}}}, {"quantity": "the barrier to uniform reversal by the layered hexagonal structure, in meV per formula unit", "methods_and_checks": ["DFT, from structures that the learned potential PET-MAD proposed. Each semilocal functional has its own relaxations, and any other method is a single point on those of r²SCAN+rVV10. A barrier is its top over the starting state, so it leaves out the larger climb from any lower structure on the way. Barriers have no measured values. The nearest checks against measurements follow, for r²SCAN+rVV10. The steepest slope of a uniform reversal's energy against its polarisation, in stress-free cells, against alloy films' coercive fields: 4.0 times as large on 9 values (mark 50%). This missed our marks. In clamped AlScN it's 6 times. Films switch by nuclei and moving walls. That slope's relative changes, against those of coercive fields: the changes are 39% off; 12 of 14 go the right way. This met our marks."], "members": [{"member": "Hf", "r²SCAN+rVV10": 56.3, "r²SCAN": 64.7, "PBEsol": 31.0, "LDA": 25.4, "HSE06": 55.8}, {"member": "Ti", "r²SCAN+rVV10": 42.7, "r²SCAN": 50.3, "PBEsol": 19.5, "LDA": 14.9, "HSE06": 41.3}, {"member": "Si", "r²SCAN+rVV10": 112.9, "r²SCAN": 123.4, "PBEsol": 77.7, "LDA": 69.8, "HSE06": 112.7}, {"member": "Ge", "r²SCAN+rVV10": 102.6, "r²SCAN": 112.2, "PBEsol": 70.9, "LDA": 64.6, "HSE06": 102.3}], "agreement": {"margin": 2.0, "all methods": {"on_each_member's_sign": {"agree": 4, "disagree": 0}, "on_each_pair's_order": {"agree": 6, "disagree": 0}}, "r²SCAN against r²SCAN+rVV10": {"on_each_member's_sign": {"agree": 4, "disagree": 0}, "on_each_pair's_order": {"agree": 6, "disagree": 0}, "mean_difference": 9.03, "mean_absolute_difference_as_percent_of_the_mean_size": 11.5, "mean_absolute_difference_in_changes_between_members_as_percent_of_their_mean_size": 3.9}, "PBEsol against r²SCAN+rVV10": {"on_each_member's_sign": {"agree": 4, "disagree": 0}, "on_each_pair's_order": {"agree": 6, "disagree": 0}, "mean_difference": -28.8, "mean_absolute_difference_as_percent_of_the_mean_size": 36.7, "mean_absolute_difference_in_changes_between_members_as_percent_of_their_mean_size": 16.5}, "LDA against r²SCAN+rVV10": {"on_each_member's_sign": {"agree": 4, "disagree": 0}, "on_each_pair's_order": {"agree": 6, "disagree": 0}, "mean_difference": -35.0, "mean_absolute_difference_as_percent_of_the_mean_size": 44.5, "mean_absolute_difference_in_changes_between_members_as_percent_of_their_mean_size": 20.6}, "HSE06 against r²SCAN+rVV10": {"on_each_member's_sign": {"agree": 4, "disagree": 0}, "on_each_pair's_order": {"agree": 6, "disagree": 0}, "mean_difference": -0.6, "mean_absolute_difference_as_percent_of_the_mean_size": 0.8, "mean_absolute_difference_in_changes_between_members_as_percent_of_their_mean_size": 1.5}}}, {"quantity": "the barrier on the lowest free path found, in meV per formula unit", "methods_and_checks": ["DFT, from structures that the learned potential PET-MAD proposed. Each semilocal functional has its own relaxations, and any other method is a single point on those of r²SCAN+rVV10. A barrier is its top over the starting state, so it leaves out the larger climb from any lower structure on the way. On a free path the rows of atoms needn't reverse in step, so its barrier depends on the cell's size. The main method is r²SCAN+rVV10. The other methods have only the saddle that is highest in the main one. Barriers have no measured values. The nearest checks against measurements follow, for r²SCAN+rVV10. The steepest slope of a uniform reversal's energy against its polarisation, in stress-free cells, against alloy films' coercive fields: 4.0 times as large on 9 values (mark 50%). This missed our marks. In clamped AlScN it's 6 times. Films switch by nuclei and moving walls. That slope's relative changes, against those of coercive fields: the changes are 39% off; 12 of 14 go the right way. This met our marks."], "members": [{"member": "Hf", "note": "Its own record lists a doubt. In LDA no saddle was found near the free path's top, so it has no value there.", "r²SCAN+rVV10": 39.6, "r²SCAN": 41.1, "PBEsol": 29.7, "HSE06": 37.6}, {"member": "Ti", "note": "Its own record lists a doubt. In PBEsol and LDA no saddle was found near the free path's top, so it has no value there.", "r²SCAN+rVV10": 33.9, "r²SCAN": 42.2, "HSE06": 32.6}, {"member": "Si", "r²SCAN+rVV10": 64.5, "r²SCAN": 66.0, "PBEsol": 55.9, "LDA": 52.8, "HSE06": 63.9}, {"member": "Ge", "r²SCAN+rVV10": 64.6, "r²SCAN": 63.7, "PBEsol": 59.7, "LDA": 59.5, "HSE06": 62.3}], "agreement": {"margin": 2.0, "all methods": {"on_each_member's_sign": {"agree": 4, "disagree": 0}, "on_each_pair's_order": {"agree": 4, "disagree": 1, "too_close_to_tell": 1}}, "r²SCAN against r²SCAN+rVV10": {"on_each_member's_sign": {"agree": 4, "disagree": 0}, "on_each_pair's_order": {"agree": 4, "disagree": 0, "too_close_to_tell": 2}, "mean_difference": 2.6, "mean_absolute_difference_as_percent_of_the_mean_size": 6.0, "mean_absolute_difference_in_changes_between_members_as_percent_of_their_mean_size": 23.6}, "HSE06 against r²SCAN+rVV10": {"on_each_member's_sign": {"agree": 4, "disagree": 0}, "on_each_pair's_order": {"agree": 5, "disagree": 0, "too_close_to_tell": 1}, "mean_difference": -1.55, "mean_absolute_difference_as_percent_of_the_mean_size": 3.1, "mean_absolute_difference_in_changes_between_members_as_percent_of_their_mean_size": 5.0}, "PBEsol against r²SCAN+rVV10": {"on_each_member's_sign": {"agree": 3, "disagree": 0}, "on_each_pair's_order": {"agree": 2, "disagree": 0, "too_close_to_tell": 1}, "mean_difference": -7.8, "mean_absolute_difference_as_percent_of_the_mean_size": 13.9, "mean_absolute_difference_in_changes_between_members_as_percent_of_their_mean_size": 20.0}, "LDA against r²SCAN+rVV10": {"on_each_member's_sign": {"agree": 2, "disagree": 0}, "on_each_pair's_order": {"agree": 0, "disagree": 0, "too_close_to_tell": 1}, "mean_difference": -8.4, "mean_absolute_difference_as_percent_of_the_mean_size": 13.0, "mean_absolute_difference_in_changes_between_members_as_percent_of_their_mean_size": null}}}, {"quantity": "the polarisation that reverses by the layered hexagonal structure, in μC/cm²", "methods_and_checks": ["DFT, from structures that the learned potential PET-MAD proposed. Each semilocal functional has its own relaxations, and any other method is a single point on those of r²SCAN+rVV10. The nearest checks against measurements follow, for r²SCAN+rVV10. The polarisation, against the remanent one of AlScN, AlBN, AlYN, AlGdN, GaScN and ZnMgO films: 7% off on 15 values (mark 10%); the changes are 37% off; 6 of 6 go the right way. This met our marks."], "members": [{"member": "Hf", "r²SCAN+rVV10": 93.2, "r²SCAN": 94.9, "PBEsol": 88.5, "LDA": 86.8}, {"member": "Ti", "r²SCAN+rVV10": 90.4, "r²SCAN": 92.6, "PBEsol": 81.8, "LDA": 78.0}, {"member": "Si", "r²SCAN+rVV10": 112.0, "r²SCAN": 112.7, "PBEsol": 110.5, "LDA": 110.9}, {"member": "Ge", "r²SCAN+rVV10": 108.7, "r²SCAN": 109.4, "PBEsol": 107.1, "LDA": 107.5}], "agreement": {"margin": 0.3, "all methods": {"on_each_member's_sign": {"agree": 4, "disagree": 0}, "on_each_pair's_order": {"agree": 6, "disagree": 0}}, "r²SCAN against r²SCAN+rVV10": {"on_each_member's_sign": {"agree": 4, "disagree": 0}, "on_each_pair's_order": {"agree": 6, "disagree": 0}, "mean_difference": 1.32, "mean_absolute_difference_as_percent_of_the_mean_size": 1.3, "mean_absolute_difference_in_changes_between_members_as_percent_of_their_mean_size": 6.8}, "PBEsol against r²SCAN+rVV10": {"on_each_member's_sign": {"agree": 4, "disagree": 0}, "on_each_pair's_order": {"agree": 6, "disagree": 0}, "mean_difference": -4.1, "mean_absolute_difference_as_percent_of_the_mean_size": 4.1, "mean_absolute_difference_in_changes_between_members_as_percent_of_their_mean_size": 30.4}, "LDA against r²SCAN+rVV10": {"on_each_member's_sign": {"agree": 4, "disagree": 0}, "on_each_pair's_order": {"agree": 6, "disagree": 0}, "mean_difference": -5.28, "mean_absolute_difference_as_percent_of_the_mean_size": 5.2, "mean_absolute_difference_in_changes_between_members_as_percent_of_their_mean_size": 48.7}}}]}